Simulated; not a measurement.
{"material": "amorphous Ge₉Se₉₁", "nominal_atomic_percent": {"Ge": 9.0, "Se": 91.0}, "how_its_cells_were_made": "A learned potential (a NEP) cooled 6 melts of about 100 atoms (starting temperature 1200 K) at 0.7 K/ps, under 0.3 GPa, and another, PET-MAD, annealed them. VASP, in r²SCAN+rVV10 without spin, then relaxed each glass's atoms and volume at 0 K. The melts were cooled under a load, which was chosen to bring six trial glasses near their measured densities. So fast a quench leaves more disorder than a real glass has, and the composition may really crystallise or unmix.", "cell": "Number 5 of 6. One cell's values scatter about the glass's.", "atoms_in_the_cell": {"Ge": 9, "Se": 91}, "structure": {"method": "A learned potential's quench, last relaxed in r²SCAN+rVV10 by our DFT code.", "cubic_cell_side_angstrom": 14.733, "positions_angstrom": {"Ge": [[10.24, 3.17, 9.15], [3.15, 7.04, 5.4], [11.28, 8.49, 3.26], [5.73, 2.04, 4.24], [14.52, 7.85, 4.6], [3.41, 3.6, 6.26], [5.55, 9.31, 4.26], [11.81, 2.3, 12.11], [8.12, 7.25, 4.36]], "Se": [[2.84, 0.16, 11.88], [9.89, 4.61, 7.3], [10.7, 11.87, 9.91], [8.09, 6.22, 11.0], [11.65, 4.24, 10.76], [11.83, 9.29, 14.51], [8.68, 3.88, 3.17], [4.28, 11.18, 3.53], [1.25, 12.04, 14.6], [9.46, 1.06, 5.47], [1.93, 2.87, 10.48], [8.07, 2.7, 10.04], [13.27, 9.99, 11.4], [10.7, 5.68, 14.36], [4.55, 0.75, 0.35], [5.2, 14.46, 4.39], [3.01, 6.02, 11.24], [2.42, 3.65, 14.12], [6.51, 7.74, 0.57], [5.06, 11.07, 14.54], [5.53, 6.24, 13.78], [6.91, 9.71, 14.09], [7.68, 9.34, 3.28], [9.74, 10.23, 8.55], [12.0, 4.08, 6.34], [13.01, 7.7, 6.45], [8.49, 12.28, 5.42], [8.47, 1.56, 13.57], [10.86, 0.45, 10.9], [7.19, 4.75, 9.34], [1.53, 5.09, 0.97], [12.4, 4.42, 2.34], [4.47, 7.34, 3.44], [13.61, 12.39, 7.78], [9.4, 13.9, 6.87], [7.97, 12.66, 12.34], [4.74, 2.06, 7.48], [5.59, 12.15, 1.81], [1.12, 3.39, 6.87], [10.22, 14.54, 2.12], [11.27, 0.91, 3.99], [6.85, 5.49, 3.39], [2.5, 9.08, 6.45], [6.7, 2.71, 6.33], [7.48, 5.17, 12.98], [0.79, 11.2, 8.45], [10.46, 11.91, 4.21], [1.21, 5.96, 4.53], [7.21, 2.22, 2.39], [14.07, 0.64, 5.84], [2.43, 12.61, 11.43], [0.07, 8.61, 12.54], [14.05, 1.84, 12.76], [13.04, 8.86, 9.33], [11.39, 1.14, 8.7], [10.32, 6.47, 4.15], [14.03, 12.45, 13.36], [8.23, 14.03, 14.21], [14.27, 13.09, 5.62], [12.77, 14.09, 14.4], [1.09, 9.84, 4.72], [11.06, 7.55, 13.05], [5.81, 9.03, 6.63], [2.23, 7.13, 14.55], [0.35, 10.26, 1.2], [4.16, 5.72, 7.06], [1.91, 13.69, 2.77], [2.17, 9.41, 11.91], [10.79, 8.26, 9.35], [0.91, 5.03, 10.81], [3.76, 3.35, 3.92], [2.88, 14.48, 4.76], [9.98, 11.45, 12.11], [7.84, 7.77, 6.67], [2.82, 8.02, 10.08], [10.62, 2.29, 14.18], [10.14, 9.41, 1.36], [11.37, 9.95, 5.14], [1.04, 1.13, 7.48], [1.41, 0.81, 1.37], [14.21, 3.29, 3.17], [5.0, 0.14, 12.85], [13.92, 1.3, 1.84], [4.6, 3.1, 0.21], [0.04, 1.54, 10.47], [13.45, 7.9, 2.48], [2.63, 12.49, 9.06], [13.41, 5.61, 7.41], [12.95, 4.99, 0.05], [11.55, 12.81, 1.36], [2.17, 8.8, 1.47]]}}, "density": {"method": "The volume that VASP's r²SCAN+rVV10 gave after the learned potential's quench.", "known_error": "It was about 4% under the measured density in 32 chalcogenide glasses and films.", "g_per_cm3": 4.07}, "thermal_conductivity": {"method": "Calculated by the harmonic theory of Allen and Feldman, in r²SCAN+rVV10 without spin, by our plane-wave PAW DFT code. That relaxed the cell's atoms again at its volume, to 0.003 eV/Å, and found its force constants by perturbation theory, at 300 eV and Γ. They were interpolated to 4×4×4 wavevectors, with the long-ranged forces of the Born charges. A mode's diffusivity sums its couplings to the others by the heat flux, and we gave that sum's delta function a Gaussian's standard deviation of 0.36 meV, which is four spacings of the lower half of the modes. The modes have Bose–Einstein statistics, and the structure is frozen at every temperature. Anharmonicity, the long free paths of sound waves, any electrons' heat and a film's interfaces are left out.", "known_error": "It usually reads low, and it failed its check on changes. For about 35 chalcogenide glasses and films at room temperature, it gave a median of about 0.75 of the measured value, and 0.6 to 1.15 for eight in ten. Most bulk selenides read about 0.7, as did Ge₂Sb₂Te₅, the best-measured film, while one laboratory's films and two Te-rich glasses mostly read high. It followed the changes among bulk Ge–Ga–Se glasses, but among like tellurides it did worse than assuming none. Other temperatures are unchecked, and many such glasses soften or crystallise below 600 K.", "at_300_k_w_per_m_k": 0.119, "along_x_y_and_z_at_300_k_w_per_m_k": [0.104, 0.15, 0.104], "by_temperature_w_per_m_k": {"100 K": 0.109, "150 K": 0.115, "200 K": 0.117, "250 K": 0.118, "300 K": 0.119, "400 K": 0.12, "500 K": 0.12, "600 K": 0.12}}, "dielectric_response": {"method": "Perturbation theory in r²SCAN+rVV10 by our DFT code, on one shifted k-point, with the ions' part from the harmonic modes at Γ. One soft mode can dominate that part in a cell.", "known_error": "These weren't checked against measurements, and defect levels in a quenched cell's gap can inflate them. In 99 chalcogenide cells the electronic constant was a median 6% above that of a method in VASP, and the static one 9%.", "electronic_dielectric_constant": 6.53, "static_dielectric_constant": 7.75, "mean_born_charges_e": {"Ge": 2.29, "Se": -0.23}}, "run_times": ["r²SCAN+rVV10 relaxation, perturbation theory with a field and Allen–Feldman sums in our DFT code (100 atoms): 1,190 s on 16 vCPUs (AMD EPYC)."]}